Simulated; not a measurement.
{"subject": "Diffusion of Zn along the Σ3 (110) twist boundary of Mo (bcc)", "series": ["Solutes and the host's own atoms diffusing along the Σ3 (110) twist boundary of Mo (bcc), in which the moving element changes", "Diffusion of Zn along grain boundaries of Mo (bcc), in which the boundary changes", "Diffusion of Zn along the Σ3 (110) twist boundary of metals, in which the host changes"], "method": "Plane-wave PAW r²SCAN, at a cutoff of 450 eV, with no spin–orbit coupling, zero-point energy, tunnelling or entropy. The periodic cell has 156 sites and one defect, 9.5 Å from its images. Its size is fixed, as are the atoms at its second boundary, 15.6 Å away on one side and 13.5 Å on the other side. The perfect crystal's cell has 128 sites, and meshes that are about as dense. A learned potential proposed the defect's forms and the hops between them, some of several atoms at once, within about 4.5 Å of the boundary. An optimiser of ours then relaxed on r²SCAN's forces the forms that might be lowest, and the forms and saddles of the lowest routes, aiming at 0.03 eV/Å, on 4 k-points and with a Gaussian smearing of 0.25 eV. Those runs had no spin. Hops in which atoms pass from site to site in a ring round the cell were left out. Each relaxed hop was traced from end to end, in steps that move no atom by more than about 1 Å, so a short one may have no points but its ends and its top. No frequencies were calculated. Each energy is a single point on 23 k-points, with a search for lower electronic states, extrapolated from a smearing of 0.15 eV. There the program solves a few k-points and interpolates to the rest, and the search's trials take a coarser mesh. The other methods are such single points on r²SCAN's deciding structures, on 23 k-points, scaled to their own volume of Mo: PBEsol (300 eV, lengths × 0.9932) and RPBE (300 eV, lengths × 1.008). Lengths, charges and moments are r²SCAN's. A route is a chain of hops that carries Zn on without end, at least partly along the named direction, and its migration barrier is its highest point over that defect's lowest form. A guest and its vacancy or extra atom travel together, within about half the cell's width, so routes on which they part are left out. Each activation energy counts from the lowest state in its own cell, so where the boundary binds the mover it can have a higher one than the crystal and still carry more. An activation energy adds the cost of forming that defect from the lowest state of Zn in the same cell, with the host's atoms taken from or given to the perfect crystal.", "known_errors": "In random cases without a gap, a second search, twice as hard and on another potential, changed the easiest direction's value by 0.03 eV on average (2% of the mean value), and by over 0.1 eV in 4 of 32, and the other direction's by 0.02 eV on average (1% of the mean value), and by over 0.1 eV in 3 of 32. In tests, mostly of metals' grain boundaries, a new search in a cell of about twice the area changed the easiest direction's value by 0.15 eV on average (8% of the mean value), and by over 0.1 eV in 7 of 12, and the other direction's by 0.13 eV on average (6% of the mean value), and by over 0.1 eV in 3 of 11. One ordered boundary or interface at 0 K isn't a real one, which is more disordered and has many routes.", "lab_check": "This sort missed its lab check, of activation energies in metals. Differences between guests in one metal were off by 0.41 eV, or 148% of their measured size. Differences between metals' self-diffusion were off by 0.50 eV, or 54% of their measured size. Most guests' measurements are of the triple product, which includes segregation, and were compared with the route's top over the guest in the perfect crystal. The median of three of our higher-energy boundaries stood for a polycrystal. Each was taken in its easiest direction, though a real polycrystal needs the harder ones too.", "clean_boundary": {"method": "r²SCAN", "crystal": "bcc", "sigma": 3, "disorientation_deg": 60.0, "energy_J_m2": 0.673, "excess_volume_A": 0.07, "work_of_separation_J_m2": 5.39, "roomiest_hole_radius_A": 1.93, "roomiest_hole_radius_in_the_bulk_A": 1.76, "repeat_in_coincidence_cells": 1, "found_by": "A search of 2,604 trials on interatomic potentials, ranked by the learned PET-MAD, varied the grains' slide, the boundary's number of atoms and its repeat, at the crystal's composition. r²SCAN relaxed the lowest candidates, and this is the lowest of those that ended soundly, or the simplest that ties with it."}, "in_the_perfect_crystal": [{"defect": "Zn on a site", "searched": {"PET-MAD": {"starts": 5, "forms": 1}, "r²SCAN": {"forms": 1}}, "forms": [{"form": "A", "Zn": {"neighbours_A": {"Mo": [2.76, 2.76, 2.76, 2.76, 2.76, 2.76, 2.76, 2.76, 3.11, 3.11, 3.11, 3.11, 3.11, 3.11]}, "next_atom_beyond_those_A": 4.46, "Voronoi_volume_A3": 15.9, "from_the_nearest_Mo_site_A": 0.0, "Bader_charge_e": -0.15}, "over_the_lowest_form_eV": {"r²SCAN": 0.0}}], "lowest_form_over_the_lowest_state_of_Zn_here_eV": {"r²SCAN": 0.0, "PBEsol": 0.0, "RPBE": 0.0}}, {"defect": "Zn in place of Mo, with one Mo vacancy", "searched": {"PET-MAD": {"starts": 25, "forms": 5, "paths": 11}, "r²SCAN": {"forms": 3, "paths": 3}}, "forms": [{"form": "A", "Zn": {"neighbours_A": {"Mo": [2.72, 2.72, 2.72, 2.78, 2.79, 2.79, 2.9, 3.01, 3.01, 3.01, 3.2, 3.21, 3.21]}, "next_atom_beyond_those_A": 4.3, "Voronoi_volume_A3": 17.6, "from_the_nearest_Mo_site_A": 0.16, "Bader_charge_e": -0.15}, "emptiest_Mo_site_before_it_was_emptied": {"neighbours_A": {"Mo": [2.73, 2.73, 2.73, 2.73, 2.73, 2.73, 2.73, 2.73, 3.15, 3.15, 3.15, 3.15, 3.15, 3.15]}, "next_atom_beyond_those_A": 4.46, "Voronoi_volume_A3": 15.6}, "nearest_atom_to_that_site_now_A": 2.57, "Zn_to_that_A": 2.57, "over_the_lowest_form_eV": {"r²SCAN": 0.0}}, {"form": "B", "Zn": {"neighbours_A": {"Mo": [2.75, 2.75, 2.75, 2.75, 2.76, 2.76, 2.76, 2.76, 3.1, 3.1, 3.1, 3.1, 3.12]}, "next_atom_beyond_those_A": 4.43, "Voronoi_volume_A3": 16.2, "from_the_nearest_Mo_site_A": 0.01, "Bader_charge_e": -0.24}, "emptiest_Mo_site_before_it_was_emptied": {"neighbours_A": {"Mo": [2.73, 2.73, 2.73, 2.73, 2.73, 2.73, 2.73, 2.73, 3.15, 3.15, 3.15, 3.15, 3.15, 3.15]}, "next_atom_beyond_those_A": 4.46, "Voronoi_volume_A3": 15.6}, "nearest_atom_to_that_site_now_A": 2.71, "Zn_to_that_A": 3.14, "over_the_lowest_form_eV": {"r²SCAN": 0.38}}], "lowest_form_over_the_lowest_state_of_Zn_here_eV": {"r²SCAN": 2.88, "PBEsol": 2.82, "RPBE": 2.58}, "main_hops": [{"hop": 1, "between_forms": ["A", "A"], "atoms_that_move_A": [["Zn", 2.4]], "Zn_at_the_top": {"neighbours_A": {"Mo": [2.65, 2.65, 2.65, 2.65, 2.65, 2.65]}, "next_atom_beyond_those_A": 3.39, "Voronoi_volume_A3": 19.3, "Bader_charge_e": -0.09}, "top_over_its_two_ends_eV": {"r²SCAN": [0.5, 0.5]}, "top_over_the_lowest_form_eV": {"r²SCAN": 0.5}}, {"hop": 2, "between_forms": ["A", "B"], "atoms_that_move_A": [["Mo", 2.68]], "Mo_at_the_top": {"neighbours_A": {"Mo": [2.63, 2.63, 2.67, 2.69, 2.7], "Zn": [2.68]}, "next_atom_beyond_those_A": 3.25, "Voronoi_volume_A3": 19.2, "Bader_charge_e": 0.14}, "top_over_its_two_ends_eV": {"r²SCAN": [1.48, 1.1]}, "top_over_the_lowest_form_eV": {"r²SCAN": 1.48}}], "lowest_route_in_any_direction": {"hops_in_a_repeat": 5, "repeat_A": 2.74, "highest_hop": 2, "migration_barrier_eV": {"r²SCAN": 1.48, "PBEsol": 1.36, "RPBE": 1.33}}}, {"defect": "Zn as an interstitial, or on a site beside an interstitial Mo atom", "not_calculated": "The learned potential put this defect's forms, and any routes that it found, over 1 eV above another's."}], "at_the_boundary": [{"defect": "Zn on a site", "searched": {"PET-MAD": {"starts": 28, "forms": 12}, "r²SCAN": {"forms": 6}}, "forms": [{"form": "A", "Zn": {"height_A": 1.2, "neighbours_A": {"Mo": [2.69, 2.7, 2.71, 2.72, 2.74, 2.74, 2.81, 2.83, 3.02, 3.1, 3.1, 3.11, 3.14]}, "next_atom_beyond_those_A": 3.79, "Voronoi_volume_A3": 15.8, "from_the_nearest_Mo_site_A": 0.05, "Bader_charge_e": -0.2}, "over_the_lowest_form_eV": {"r²SCAN": 0.0}}, {"form": "B", "Zn": {"height_A": 1.22, "neighbours_A": {"Mo": [2.69, 2.7, 2.72, 2.72, 2.74, 2.74, 2.81, 2.82, 3.02, 3.08, 3.1, 3.11, 3.14]}, "next_atom_beyond_those_A": 3.8, "Voronoi_volume_A3": 15.8, "from_the_nearest_Mo_site_A": 0.06, "Bader_charge_e": -0.2}, "over_the_lowest_form_eV": {"r²SCAN": 0.0}}, {"form": "C", "Zn": {"height_A": 1.21, "neighbours_A": {"Mo": [2.69, 2.7, 2.71, 2.71, 2.74, 2.74, 2.8, 2.81, 3.01, 3.09, 3.09, 3.16, 3.18]}, "next_atom_beyond_those_A": 3.88, "Voronoi_volume_A3": 15.8, "from_the_nearest_Mo_site_A": 0.07, "Bader_charge_e": -0.21}, "over_the_lowest_form_eV": {"r²SCAN": 0.03}}], "lowest_form_over_the_lowest_state_of_Zn_here_eV": {"r²SCAN": 0.0, "PBEsol": 0.0, "RPBE": 0.0}}, {"defect": "Zn in place of Mo, with one Mo vacancy", "searched": {"PET-MAD": {"starts": 292, "forms": 304, "paths": 1048}, "r²SCAN": {"forms": 31, "paths": 27, "further_tops_looked_at": 21}}, "forms": [{"form": "A", "Zn": {"height_A": 1.03, "neighbours_A": {"Mo": [2.68, 2.7, 2.74, 2.76, 2.76, 2.77, 2.92, 2.95, 2.97, 3.0, 3.24, 3.26]}, "next_atom_beyond_those_A": 3.8, "Voronoi_volume_A3": 17.6, "from_the_nearest_Mo_site_A": 0.75, "Bader_charge_e": -0.2}, "emptiest_Mo_site_before_it_was_emptied": {"height_A": 1.17, "neighbours_A": {"Mo": [2.7, 2.7, 2.7, 2.71, 2.73, 2.73, 2.74, 2.77, 3.13, 3.14, 3.15, 3.16, 3.22]}, "next_atom_beyond_those_A": 3.8, "Voronoi_volume_A3": 15.8}, "nearest_atom_to_that_site_now_A": 1.69, "Zn_to_that_A": 2.35, "host_atoms_well_off_their_sites": 3, "over_the_lowest_form_eV": {"r²SCAN": 0.0}}, {"form": "B", "Zn": {"height_A": 1.2, "neighbours_A": {"Mo": [2.68, 2.7, 2.74, 2.76, 2.76, 2.77, 2.92, 2.94, 2.96, 3.0, 3.24, 3.26]}, "next_atom_beyond_those_A": 3.79, "Voronoi_volume_A3": 17.6, "from_the_nearest_Mo_site_A": 0.25, "Bader_charge_e": -0.2}, "emptiest_Mo_site_before_it_was_emptied": {"height_A": 1.19, "neighbours_A": {"Mo": [2.7, 2.71, 2.71, 2.71, 2.73, 2.73, 2.74, 2.77, 3.13, 3.14, 3.15, 3.16, 3.22]}, "next_atom_beyond_those_A": 3.79, "Voronoi_volume_A3": 15.8}, "nearest_atom_to_that_site_now_A": 2.46, "Zn_to_that_A": 2.46, "over_the_lowest_form_eV": {"r²SCAN": 0.0}}, {"form": "C", "Zn": {"height_A": 1.21, "neighbours_A": {"Mo": [2.68, 2.7, 2.74, 2.75, 2.76, 2.77, 2.92, 2.96, 2.99, 2.99, 3.23, 3.27]}, "next_atom_beyond_those_A": 3.86, "Voronoi_volume_A3": 17.6, "from_the_nearest_Mo_site_A": 0.25, "Bader_charge_e": -0.2}, "emptiest_Mo_site_before_it_was_emptied": {"height_A": 1.19, "neighbours_A": {"Mo": [2.7, 2.7, 2.71, 2.71, 2.73, 2.73, 2.75, 2.8, 3.12, 3.14, 3.14, 3.15, 3.16]}, "next_atom_beyond_those_A": 3.8, "Voronoi_volume_A3": 15.8}, "nearest_atom_to_that_site_now_A": 2.46, "Zn_to_that_A": 2.46, "over_the_lowest_form_eV": {"r²SCAN": 0.06}}, {"form": "D", "Zn": {"height_A": 1.15, "neighbours_A": {"Mo": [2.65, 2.67, 2.67, 2.81, 2.84, 2.86, 2.91, 2.98, 2.99, 3.01, 3.27, 3.29]}, "next_atom_beyond_those_A": 3.55, "Voronoi_volume_A3": 17.8, "from_the_nearest_Mo_site_A": 0.25, "Bader_charge_e": -0.17}, "emptiest_Mo_site_before_it_was_emptied": {"height_A": 1.18, "neighbours_A": {"Mo": [2.7, 2.7, 2.7, 2.71, 2.73, 2.73, 2.75, 2.8, 3.12, 3.14, 3.14, 3.15, 3.16]}, "next_atom_beyond_those_A": 3.79, "Voronoi_volume_A3": 15.8}, "nearest_atom_to_that_site_now_A": 2.48, "Zn_to_that_A": 2.48, "over_the_lowest_form_eV": {"r²SCAN": 0.13}}, {"form": "E", "Zn": {"height_A": 1.19, "neighbours_A": {"Mo": [2.66, 2.68, 2.72, 2.74, 2.75, 2.76, 2.93, 2.96, 2.97, 3.18, 3.3]}, "next_atom_beyond_those_A": 3.41, "Voronoi_volume_A3": 17.8, "from_the_nearest_Mo_site_A": 0.25, "Bader_charge_e": -0.17}, "emptiest_Mo_site_before_it_was_emptied": {"height_A": 1.17, "neighbours_A": {"Mo": [2.7, 2.7, 2.7, 2.71, 2.73, 2.73, 2.74, 2.77, 3.13, 3.14, 3.15, 3.16, 3.22]}, "next_atom_beyond_those_A": 3.8, "Voronoi_volume_A3": 15.8}, "nearest_atom_to_that_site_now_A": 2.48, "Zn_to_that_A": 2.48, "over_the_lowest_form_eV": {"r²SCAN": 0.2}}, {"form": "F", "Zn": {"height_A": 1.18, "neighbours_A": {"Mo": [2.67, 2.68, 2.74, 2.75, 2.75, 2.75, 2.95, 2.96, 2.97, 3.17, 3.27, 3.3]}, "next_atom_beyond_those_A": 3.61, "Voronoi_volume_A3": 17.8, "from_the_nearest_Mo_site_A": 0.23, "Bader_charge_e": -0.16}, "emptiest_Mo_site_before_it_was_emptied": {"height_A": 1.18, "neighbours_A": {"Mo": [2.7, 2.7, 2.7, 2.71, 2.73, 2.73, 2.75, 2.8, 3.12, 3.14, 3.14, 3.15, 3.16]}, "next_atom_beyond_those_A": 3.79, "Voronoi_volume_A3": 15.8}, "nearest_atom_to_that_site_now_A": 2.49, "Zn_to_that_A": 2.49, "over_the_lowest_form_eV": {"r²SCAN": 0.22}}, {"form": "G", "Zn": {"height_A": 1.18, "neighbours_A": {"Mo": [2.68, 2.7, 2.7, 2.74, 2.75, 2.76, 2.83, 2.83, 3.01, 3.05, 3.11, 3.12, 3.13]}, "next_atom_beyond_those_A": 3.73, "Voronoi_volume_A3": 15.9, "from_the_nearest_Mo_site_A": 0.08, "Bader_charge_e": -0.19}, "emptiest_Mo_site_before_it_was_emptied": {"height_A": 1.17, "neighbours_A": {"Mo": [2.7, 2.7, 2.7, 2.71, 2.73, 2.73, 2.74, 2.77, 3.13, 3.14, 3.15, 3.16, 3.22]}, "next_atom_beyond_those_A": 3.8, "Voronoi_volume_A3": 15.8}, "nearest_atom_to_that_site_now_A": 2.54, "Zn_to_that_A": 4.34, "over_the_lowest_form_eV": {"r²SCAN": 0.41}}, {"form": "H", "Zn": {"height_A": 1.0, "neighbours_A": {"Mo": [2.72, 2.75, 2.76, 2.77, 2.78, 2.78, 2.9, 2.98, 3.04, 3.16, 3.19, 3.21, 3.5]}, "next_atom_beyond_those_A": 3.92, "Voronoi_volume_A3": 18.2, "from_the_nearest_Mo_site_A": 0.23, "Bader_charge_e": -0.15}, "emptiest_Mo_site_before_it_was_emptied": {"height_A": 1.19, "neighbours_A": {"Mo": [2.7, 2.71, 2.71, 2.71, 2.73, 2.73, 2.74, 2.77, 3.13, 3.14, 3.15, 3.16, 3.22]}, "next_atom_beyond_those_A": 3.79, "Voronoi_volume_A3": 15.8}, "nearest_atom_to_that_site_now_A": 2.52, "Zn_to_that_A": 2.52, "over_the_lowest_form_eV": {"r²SCAN": 0.42}}, {"form": "I", "Zn": {"height_A": 1.19, "neighbours_A": {"Mo": [2.68, 2.7, 2.71, 2.71, 2.73, 2.75, 2.79, 2.8, 3.03, 3.06, 3.07, 3.17, 3.19]}, "next_atom_beyond_those_A": 3.87, "Voronoi_volume_A3": 15.7, "from_the_nearest_Mo_site_A": 0.04, "Bader_charge_e": -0.24}, "emptiest_Mo_site_before_it_was_emptied": {"height_A": 1.19, "neighbours_A": {"Mo": [2.7, 2.7, 2.71, 2.71, 2.73, 2.73, 2.75, 2.8, 3.12, 3.14, 3.14, 3.15, 3.16]}, "next_atom_beyond_those_A": 3.8, "Voronoi_volume_A3": 15.8}, "nearest_atom_to_that_site_now_A": 2.53, "Zn_to_that_A": 3.83, "over_the_lowest_form_eV": {"r²SCAN": 0.47}}, {"form": "J", "Zn": {"height_A": 1.05, "neighbours_A": {"Mo": [2.72, 2.75, 2.76, 2.76, 2.77, 2.79, 2.89, 3.04, 3.05, 3.16, 3.18, 3.19]}, "next_atom_beyond_those_A": 3.61, "Voronoi_volume_A3": 18.3, "from_the_nearest_Mo_site_A": 0.2, "Bader_charge_e": -0.14}, "emptiest_Mo_site_before_it_was_emptied": {"height_A": 1.18, "neighbours_A": {"Mo": [2.7, 2.7, 2.7, 2.71, 2.73, 2.73, 2.75, 2.8, 3.12, 3.14, 3.14, 3.15, 3.16]}, "next_atom_beyond_those_A": 3.79, "Voronoi_volume_A3": 15.8}, "nearest_atom_to_that_site_now_A": 2.54, "Zn_to_that_A": 2.54, "over_the_lowest_form_eV": {"r²SCAN": 0.48}}], "lowest_form_over_the_lowest_state_of_Zn_here_eV": {"r²SCAN": 2.33, "PBEsol": 2.32, "RPBE": 2.09}, "main_hops": [{"hop": 1, "between_forms": ["D", "F"], "atoms_that_move_A": [["Zn", 2.24]], "Zn_at_the_top": {"height_A": 1.06, "neighbours_A": {"Mo": [2.67, 2.68, 2.7, 2.72, 2.72, 2.73]}, "next_atom_beyond_those_A": 3.03, "Voronoi_volume_A3": 18.9, "Bader_charge_e": -0.15}, "top": "A saddle that converged only to 0.24 eV/Å.", "top_over_its_two_ends_eV": {"r²SCAN": [0.25, 0.16]}, "top_over_the_lowest_form_eV": {"r²SCAN": 0.39}}, {"hop": 2, "between_forms": ["H", "J"], "atoms_that_move_A": [["Zn", 2.35]], "Zn_at_the_top": {"height_A": 0.03, "neighbours_A": {"Mo": [2.62, 2.63, 2.77, 2.78, 2.85, 2.88, 3.15, 3.18]}, "next_atom_beyond_those_A": 3.4, "Voronoi_volume_A3": 19.9, "Bader_charge_e": -0.06}, "top_over_its_two_ends_eV": {"r²SCAN": [0.38, 0.32]}, "top_over_the_lowest_form_eV": {"r²SCAN": 0.8}}, {"hop": 3, "between_forms": ["one that isn't listed", "F"], "atoms_that_move_A": [["Mo", 0.92], ["Mo", 0.91], ["Mo", 0.91], ["Mo", 0.88], ["Mo", 0.87], ["Mo", 0.86], ["Zn", 0.81]], "Zn_at_the_top": {"height_A": 1.19, "neighbours_A": {"Mo": [2.66, 2.67, 2.68, 2.69, 2.71, 2.74, 2.91, 2.97, 3.16, 3.23, 3.26]}, "next_atom_beyond_those_A": 3.47, "Voronoi_volume_A3": 17.5, "Bader_charge_e": -0.18}, "top_over_the_lowest_form_eV": {"r²SCAN": 1.07}}, {"hop": 4, "between_forms": ["one that isn't listed", "one that isn't listed"], "atoms_that_move_A": [["Mo", 2.35], ["Mo", 0.92], ["Mo", 0.86], ["Mo", 0.85], ["Mo", 0.84]], "Mo_at_the_top": {"height_A": 1.09, "neighbours_A": {"Mo": [2.66, 2.67, 2.67, 2.68, 2.68, 2.72]}, "next_atom_beyond_those_A": 3.18, "Voronoi_volume_A3": 18.6, "Bader_charge_e": 0.08}, "top_over_the_lowest_form_eV": {"r²SCAN": 1.11}}, {"hop": 5, "between_forms": ["one that isn't listed", "G"], "atoms_that_move_A": [["Mo", 2.63]], "Mo_at_the_top": {"height_A": 1.09, "neighbours_A": {"Mo": [2.63, 2.63, 2.66, 2.81, 2.83, 2.86, 2.98, 3.1], "Zn": [2.9]}, "next_atom_beyond_those_A": 3.5, "Voronoi_volume_A3": 18.7, "Bader_charge_e": 0.06}, "top_over_the_lowest_form_eV": {"r²SCAN": 1.11}}, {"hop": 6, "between_forms": ["G", "D"], "atoms_that_move_A": [["Mo", 2.56]], "Mo_at_the_top": {"height_A": 1.11, "neighbours_A": {"Mo": [2.67, 2.68, 2.68, 2.68, 2.68, 2.73]}, "next_atom_beyond_those_A": 3.14, "Voronoi_volume_A3": 18.6, "Bader_charge_e": 0.08}, "top_over_its_two_ends_eV": {"r²SCAN": [0.71, 0.98]}, "top_over_the_lowest_form_eV": {"r²SCAN": 1.11}}, {"hop": 7, "between_forms": ["one that isn't listed", "one that isn't listed"], "atoms_that_move_A": [["Mo", 2.42]], "Mo_at_the_top": {"height_A": 0.11, "neighbours_A": {"Mo": [2.59, 2.61, 2.76, 2.77, 2.77, 2.94, 3.21], "Zn": [3.08]}, "next_atom_beyond_those_A": 3.28, "Voronoi_volume_A3": 19.4, "Bader_charge_e": 0.16}, "top_over_the_lowest_form_eV": {"r²SCAN": 1.36}}, {"hop": 8, "between_forms": ["one that isn't listed", "D"], "atoms_that_move_A": [["Mo", 2.42]], "Mo_at_the_top": {"height_A": 0.16, "neighbours_A": {"Mo": [2.6, 2.61, 2.76, 2.76, 2.77, 2.94, 3.21], "Zn": [3.08]}, "next_atom_beyond_those_A": 3.28, "Voronoi_volume_A3": 19.4, "Bader_charge_e": 0.16}, "top_over_the_lowest_form_eV": {"r²SCAN": 1.36}}, {"hop": 9, "between_forms": ["I", "E"], "atoms_that_move_A": [["Mo", 2.39]], "Mo_at_the_top": {"height_A": 0.1, "neighbours_A": {"Mo": [2.6, 2.62, 2.73, 2.74, 2.82], "Zn": [2.75]}, "next_atom_beyond_those_A": 3.18, "Voronoi_volume_A3": 19.5, "Bader_charge_e": 0.16}, "top_over_its_two_ends_eV": {"r²SCAN": [0.91, 1.19]}, "top_over_the_lowest_form_eV": {"r²SCAN": 1.38}}, {"hop": 10, "between_forms": ["one that isn't listed", "one that isn't listed"], "atoms_that_move_A": [["Mo", 2.4]], "Mo_at_the_top": {"height_A": 0.09, "neighbours_A": {"Mo": [2.6, 2.61, 2.73, 2.73, 2.81], "Zn": [2.76]}, "next_atom_beyond_those_A": 3.16, "Voronoi_volume_A3": 19.5, "Bader_charge_e": 0.16}, "top_over_the_lowest_form_eV": {"r²SCAN": 1.42}}], "lowest_route_along_[1-12]": {"hops_in_a_repeat": 22, "repeat_A": {"[1-12]": 7.72, "[1-1-1]": 0.0}, "highest_hop": 10, "migration_barrier_eV": {"r²SCAN": 1.42, "PBEsol": 1.31, "RPBE": 1.27}}, "lowest_route_along_[1-1-1]": {"highest_hop": 6, "migration_barrier_eV": {"r²SCAN": 1.11, "PBEsol": 1.07, "RPBE": 1.01}}}, {"defect": "Zn as an interstitial, or on a site beside an interstitial Mo atom", "not_calculated": "The learned potential put this defect's forms, and any routes that it found, over 1 eV above another's."}], "result": {"in the perfect crystal": {"carried_in_r²SCAN_by": "Zn in place of Mo, with one Mo vacancy", "activation_energy_eV": {"r²SCAN": 4.35, "PBEsol": 4.18, "RPBE": 3.92}}, "along [1-12]": {"carried_in_r²SCAN_by": "Zn in place of Mo, with one Mo vacancy", "activation_energy_eV": {"r²SCAN": 3.75, "PBEsol": 3.63, "RPBE": 3.37}}, "along [1-1-1]": {"carried_in_r²SCAN_by": "Zn in place of Mo, with one Mo vacancy", "activation_energy_eV": {"r²SCAN": 3.44, "PBEsol": 3.39, "RPBE": 3.11}}, "segregation_energy_eV_negative_if_bound": {"r²SCAN": -0.15, "PBEsol": -0.12, "RPBE": -0.11}, "easiest_top_over_the_lowest_state_in_the_perfect_crystal_eV": {"r²SCAN": 3.29, "PBEsol": 3.27, "RPBE": 2.99}, "easiest_direction_less_the_perfect_crystal_eV": {"r²SCAN": -0.91, "PBEsol": -0.79, "RPBE": -0.81}, "agreement": "The methods agree on the sign. In r²SCAN, PBEsol and RPBE the activation energy is lower along the boundary. They span 0.12 eV, or 13% of the largest.", "with_the_segregation_energy_counted": {"about": "That difference plus the segregation energy is the change in the activation energy of the flux of Zn, while it's dilute and in equilibrium with the perfect crystal. A strongly bound one soon fills its sites, and then gains less.", "easiest_direction_less_the_perfect_crystal_eV": {"r²SCAN": -1.06, "PBEsol": -0.91, "RPBE": -0.92}, "agreement": "The methods agree on the sign. In r²SCAN, PBEsol and RPBE that flux has a lower activation energy along the boundary. They span 0.15 eV, or 14% of the largest."}, "log10_rates": {"about": "The common logarithm of (kT/h) exp(−E/kT), per second, with that activation energy as E. The prefactor is assumed, and entropies and correlation are left out, so it may be off by a few powers of ten.", "at_100_C": {"easiest direction": {"r²SCAN": -33.6, "PBEsol": -32.9, "RPBE": -29.1, "spread": 4.5}, "perfect crystal": {"r²SCAN": -45.9, "PBEsol": -43.6, "RPBE": -40.1, "spread": 5.8}}, "at_400_C": {"easiest direction": {"r²SCAN": -12.6, "PBEsol": -12.2, "RPBE": -10.1, "spread": 2.5}, "perfect crystal": {"r²SCAN": -19.4, "PBEsol": -18.1, "RPBE": -16.2, "spread": 3.2}}}}, "structures": {"of": "Zn in place of Mo, with one Mo vacancy, at the boundary, relaxed in r²SCAN", "cell_A": [[7.7178, 5.4573, 0.0], [-7.7178, 5.4573, 0.0], [-1.2939, -1.0299, 29.1011]], "boundary_at_z_A": 14.55, "symbols": "Mo Mo Mo Mo Mo Mo Mo Mo Mo Mo Mo Mo Mo Mo Mo Mo Mo Mo Mo Mo Mo Mo Mo Mo Mo Mo Mo Mo Mo Mo Mo Mo Mo Mo Mo Mo Mo Mo Mo Mo Mo Mo Mo Mo Mo Mo Mo Mo Mo Mo Mo Mo Mo Mo Mo Mo Mo Mo Mo Mo Mo Mo Mo Mo Mo Mo Mo Mo Mo Mo Mo Mo Mo Mo Mo Mo Mo Mo Mo Mo Mo Mo Mo Mo Mo Mo Mo Mo Mo Mo Mo Mo Mo Mo Mo Mo Mo Mo Mo Mo Mo Mo Mo Mo Mo Mo Mo Mo Mo Mo Mo Mo Mo Mo Mo Mo Mo Mo Mo Mo Mo Mo Mo Mo Mo Mo Mo Mo Mo Mo Mo Mo Mo Mo Mo Mo Mo Mo Mo Mo Mo Mo Mo Mo Mo Mo Mo Mo Mo Mo Mo Mo Mo Mo Zn", "lowest_form_A": [[3.86, 1.38, 0.01], [6.44, 2.28, 0.08], [1.28, 0.44, 0.08], [3.84, 1.32, 26.81], [1.29, -0.52, 26.82], [6.42, 0.38, 26.88], [3.86, 4.11, 0.01], [6.44, 5.01, 0.08], [1.28, 3.16, 0.08], [3.84, 4.05, 26.81], [1.29, 2.2, 26.82], [6.42, 3.11, 26.88], [3.86, 6.83, 0.01], [6.44, 7.74, 0.08], [1.28, 5.89, 0.08], [3.84, 6.77, 26.81], [1.29, 4.93, 26.82], [6.42, 5.84, 26.88], [3.86, 9.56, 0.01], [6.44, 10.47, 0.08], [1.28, 8.62, 0.08], [3.84, 9.5, 26.81], [1.29, 7.66, 26.82], [6.42, 8.56, 26.88], [5.14, 0.46, 2.28], [2.57, 2.28, 2.28], [-0.0, 1.36, 2.29], [3.85, 1.38, 4.5], [1.28, 0.46, 4.51], [6.42, 2.28, 4.51], [5.14, 0.47, 6.75], [-0.01, 1.38, 6.75], [2.56, 2.29, 6.75], [1.27, 0.47, 8.96], [6.42, 2.29, 8.99], [3.86, 1.39, 8.97], [-0.01, 1.36, 11.22], [2.57, 2.31, 11.18], [5.15, 0.47, 11.24], [1.27, -0.56, 13.49], [3.85, 1.31, 13.43], [0.0, 1.27, 15.7], [5.15, -0.54, 15.68], [2.57, 0.36, 15.7], [6.42, 0.38, 17.93], [1.29, -0.53, 17.92], [3.85, 1.29, 17.9], [-0.01, 1.29, 20.14], [2.57, 0.38, 20.14], [5.15, -0.53, 20.14], [1.28, -0.52, 22.38], [3.86, 1.29, 22.38], [6.43, 0.38, 22.39], [2.57, 0.39, 24.6], [-0.01, 1.3, 24.61], [5.14, -0.52, 24.61], [5.14, 3.19, 2.28], [2.57, 5.01, 2.28], [-0.0, 4.09, 2.29], [3.85, 4.1, 4.51], [1.28, 3.19, 4.51], [6.42, 5.01, 4.51], [5.13, 3.2, 6.74], [-0.01, 4.11, 6.76], [2.56, 5.01, 6.76], [1.26, 3.21, 9.0], [6.41, 5.02, 8.97], [3.83, 4.11, 8.98], [-0.02, 4.09, 11.3], [2.5, 5.04, 11.29], [5.11, 3.22, 11.19], [6.45, 3.03, 13.52], [-1.28, 3.04, 13.52], [3.83, 4.05, 13.43], [-0.0, 4.04, 15.66], [5.15, 2.17, 15.67], [2.55, 3.12, 15.67], [6.43, 3.1, 17.92], [1.28, 2.2, 17.91], [3.86, 4.0, 17.9], [-0.0, 4.02, 20.14], [2.57, 3.11, 20.15], [5.14, 2.2, 20.15], [1.28, 2.2, 22.38], [3.85, 4.03, 22.38], [6.43, 3.11, 22.38], [2.57, 3.12, 24.6], [-0.0, 4.03, 24.61], [5.14, 2.2, 24.61], [5.14, 5.91, 2.28], [2.57, 7.74, 2.28], [-0.0, 6.82, 2.29], [3.85, 6.83, 4.51], [1.28, 5.92, 4.51], [6.42, 7.74, 4.51], [5.13, 5.92, 6.75], [-0.01, 6.83, 6.76], [2.56, 7.74, 6.75], [1.27, 5.92, 9.0], [6.42, 7.76, 8.98], [3.82, 6.83, 8.98], [-0.03, 6.86, 11.21], [2.56, 7.77, 11.17], [5.11, 5.93, 11.16], [6.43, 5.77, 13.5], [1.25, 2.22, 13.52], [3.85, 6.74, 13.47], [0.04, 6.74, 15.75], [5.14, 4.92, 15.69], [2.56, 5.81, 15.68], [6.43, 5.83, 17.92], [1.29, 4.92, 17.92], [3.85, 6.74, 17.9], [-0.0, 6.75, 20.15], [2.57, 5.84, 20.14], [5.14, 4.93, 20.14], [1.28, 4.93, 22.38], [3.86, 6.75, 22.38], [6.43, 5.84, 22.39], [2.57, 5.85, 24.6], [-0.01, 6.76, 24.61], [5.14, 4.93, 24.61], [5.14, 8.64, 2.28], [2.57, 10.47, 2.28], [-0.0, 9.55, 2.29], [3.85, 9.56, 4.5], [1.28, 8.65, 4.51], [6.42, 10.47, 4.51], [5.13, 8.65, 6.75], [-0.01, 9.56, 6.75], [2.56, 10.48, 6.74], [1.27, 8.66, 8.96], [6.42, 10.48, 8.99], [3.86, 9.58, 8.97], [-0.01, 9.57, 11.21], [2.58, 10.5, 11.14], [5.12, 8.64, 11.16], [1.25, 7.58, 13.52], [3.87, 9.51, 13.46], [-0.01, 9.47, 15.7], [5.14, 7.64, 15.69], [2.57, 8.55, 15.68], [6.43, 8.56, 17.9], [1.29, 7.66, 17.93], [3.86, 9.47, 17.91], [-0.0, 9.47, 20.15], [2.58, 8.56, 20.15], [5.14, 7.66, 20.15], [1.28, 7.66, 22.38], [3.85, 9.48, 22.38], [6.43, 8.57, 22.38], [2.57, 8.57, 24.6], [-0.0, 9.48, 24.61], [5.14, 7.66, 24.61], [6.66, 0.27, 13.52]], "top_of_the_easiest_route_A": [[3.86, 1.38, 0.01], [6.44, 2.28, 0.08], [1.28, 0.44, 0.08], [3.84, 1.32, 26.81], [1.29, -0.52, 26.82], [6.42, 0.38, 26.88], [3.86, 4.11, 0.01], [6.44, 5.01, 0.08], [1.28, 3.16, 0.08], [3.84, 4.05, 26.81], [1.29, 2.2, 26.82], [6.42, 3.11, 26.88], [3.86, 6.83, 0.01], [6.44, 7.74, 0.08], [1.28, 5.89, 0.08], [3.84, 6.77, 26.81], [1.29, 4.93, 26.82], [6.42, 5.84, 26.88], [3.86, 9.56, 0.01], [6.44, 10.47, 0.08], [1.28, 8.62, 0.08], [3.84, 9.5, 26.81], [1.29, 7.66, 26.82], [6.42, 8.56, 26.88], [5.14, 0.44, 2.28], [2.57, 2.27, 2.28], [0.0, 1.35, 2.29], [3.86, 1.35, 4.51], [1.28, 0.44, 4.51], [6.43, 2.26, 4.51], [5.14, 0.43, 6.75], [-0.0, 1.34, 6.75], [2.58, 2.25, 6.74], [1.29, 0.43, 8.97], [6.43, 2.24, 8.97], [3.85, 1.33, 8.99], [-0.01, 1.33, 11.2], [2.58, 2.23, 11.21], [5.12, 0.42, 11.17], [1.27, 0.32, 13.39], [3.88, 1.32, 13.45], [0.01, 1.36, 15.68], [5.14, -0.5, 15.68], [2.62, 0.46, 15.73], [6.44, 0.42, 17.91], [1.31, -0.47, 17.92], [3.9, 1.34, 17.9], [0.01, 1.33, 20.15], [2.58, 0.42, 20.15], [5.15, -0.49, 20.14], [1.29, -0.5, 22.38], [3.86, 1.32, 22.38], [6.44, 0.41, 22.39], [2.57, 0.4, 24.6], [-0.0, 1.32, 24.61], [5.15, -0.51, 24.61], [5.14, 3.17, 2.28], [2.57, 5.0, 2.28], [0.0, 4.08, 2.29], [3.86, 4.08, 4.5], [1.29, 3.16, 4.51], [6.43, 4.99, 4.51], [5.14, 3.16, 6.75], [-0.0, 4.07, 6.75], [2.57, 4.98, 6.75], [1.29, 3.15, 8.98], [6.42, 4.97, 8.97], [3.86, 4.06, 9.0], [0.0, 4.05, 11.2], [2.59, 4.95, 11.2], [5.18, 3.12, 11.25], [8.01, 2.75, 13.44], [1.27, 3.08, 13.38], [3.9, 4.02, 13.43], [0.01, 4.06, 15.65], [5.24, 2.29, 15.59], [2.62, 3.16, 15.74], [6.45, 3.14, 17.91], [1.3, 2.26, 17.92], [3.89, 4.05, 17.93], [0.01, 4.06, 20.14], [2.58, 3.14, 20.15], [5.16, 2.24, 20.15], [1.29, 2.23, 22.38], [3.86, 4.05, 22.38], [6.44, 3.14, 22.39], [2.57, 3.13, 24.6], [-0.0, 4.04, 24.61], [5.15, 2.22, 24.61], [5.14, 5.9, 2.28], [2.57, 7.72, 2.28], [-0.0, 6.81, 2.29], [3.86, 6.8, 4.51], [1.29, 5.89, 4.51], [6.43, 7.72, 4.51], [5.14, 5.89, 6.74], [-0.0, 6.8, 6.75], [2.57, 7.7, 6.75], [1.29, 5.88, 8.98], [6.42, 7.71, 8.98], [3.85, 6.8, 9.0], [0.0, 6.75, 11.22], [2.55, 7.7, 11.24], [5.14, 5.88, 11.21], [6.44, 4.99, 13.41], [1.39, 5.76, 13.42], [3.87, 6.81, 13.43], [-0.01, 6.76, 15.68], [5.15, 5.01, 15.75], [2.61, 5.87, 15.77], [6.44, 5.89, 17.94], [1.29, 4.97, 17.93], [3.85, 6.81, 17.93], [0.01, 6.79, 20.14], [2.58, 5.87, 20.15], [5.15, 4.97, 20.14], [1.28, 4.96, 22.38], [3.86, 6.78, 22.38], [6.44, 5.87, 22.39], [2.57, 5.86, 24.6], [-0.0, 6.77, 24.61], [5.15, 4.95, 24.61], [5.14, 8.63, 2.28], [2.57, 10.45, 2.28], [-0.0, 9.54, 2.29], [3.86, 9.54, 4.51], [1.29, 8.62, 4.51], [6.43, 10.44, 4.51], [5.14, 8.61, 6.75], [0.0, 9.53, 6.74], [2.57, 10.43, 6.75], [1.28, 8.59, 8.98], [6.42, 10.43, 8.97], [3.85, 9.52, 8.98], [-0.02, 9.54, 11.14], [2.55, 10.4, 11.21], [5.15, 8.62, 11.23], [6.44, 7.74, 13.39], [3.84, 9.51, 13.46], [0.05, 9.58, 15.72], [5.13, 7.72, 15.75], [2.53, 8.62, 15.61], [6.44, 8.61, 17.92], [1.3, 7.71, 17.92], [3.85, 9.52, 17.92], [0.01, 9.51, 20.14], [2.58, 8.61, 20.15], [5.15, 7.71, 20.15], [1.29, 7.68, 22.38], [3.86, 9.51, 22.38], [6.43, 8.6, 22.39], [2.57, 8.59, 24.6], [-0.0, 9.5, 24.61], [5.15, 7.68, 24.61], [6.46, -0.06, 13.42]]}, "run_times": ["search for forms and paths on the learned potential PET-MAD, 20 runs (127 to 156 atoms): 1 to 3,545 s each on 8 vCPUs (AMD EPYC, AMD EPYC 9755, Intel Xeon).", "search for forms and paths on the learned potential PET-MAD, 2 runs (155 to 157 atoms): 5,016 to 9,508 s each on 16 vCPUs (AMD EPYC 9755).", "force constants on the learned potential PET-MAD, from which DFT's optimiser starts, 18 runs (155 to 156 atoms): 57 to 339 s each on 8 vCPUs (AMD EPYC 9755).", "r²SCAN relaxations of forms, paths and saddles in the DFT code, 23 runs (155 to 156 atoms): 18 to 162 s each on one H100.", "r²SCAN single point, with a search for lower electronic states, in the DFT code, 28 runs (127 to 156 atoms): 32 to 74 s each on one H100.", "PBEsol stresses of the perfect crystal, for its lattice, in the DFT code (1 atoms): 5 s on 16 vCPUs (AMD EPYC).", "PBEsol single point, with a search for lower electronic states, in the DFT code, 12 runs (127 to 156 atoms): 22 to 35 s each on one H100.", "RPBE stresses of the perfect crystal, for its lattice, in the DFT code (1 atoms): 4 s on 16 vCPUs (AMD EPYC).", "RPBE single point, with a search for lower electronic states, in the DFT code, 11 runs (127 to 156 atoms): 17 to 43 s each on one H100.", "r²SCAN single point, with a search for lower electronic states, in the DFT code (156 atoms): 59 s on one H200.", "RPBE single point, with a search for lower electronic states, in the DFT code (156 atoms): 25 s on one H200.", "r²SCAN relaxations of forms, paths and saddles in the DFT code, 7 runs (127 to 128 atoms): 425 to 1,130 s each on 8 vCPUs (AMD EPYC 9755).", "r²SCAN single point, with a search for lower electronic states, in the DFT code (128 atoms): 265 s on 16 vCPUs (AMD EPYC).", "PBEsol single point, with a search for lower electronic states, in the DFT code (128 atoms): 143 s on 16 vCPUs (AMD EPYC).", "RPBE single point, with a search for lower electronic states, in the DFT code (128 atoms): 108 s on 16 vCPUs (AMD EPYC)."]}